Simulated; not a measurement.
{"formula": "ScAl7N8", "space_group": "Cm", "property": "large polarons", "method": {"name": "r²SCAN, by Fröhlich's model and Feynman's solution of it, from the band masses, the Born charges and the vibrations at Γ", "program": "dft", "known_error": "In our tests on six simple semiconductors and halides, the electrons' coupling lay within 20% of the value that follows from measurements in five (listed by Devreese, arXiv:cond-mat/0004497) and was half of it in CuCl (whose measured phonon we took from memory), and holes, edges of d or f bands and compounds of Pb, Bi or Po weren't tested."}, "notes": ["Masses are in electron masses, at the polar phonons' energy from each band edge, and α is the Fröhlich coupling. The model leaves out short-range forces, which can trap a carrier whatever its α.", "The remaining notes are on the crystal's structure and ground state.", "The gap in r²SCAN is typically 20 to 30% too narrow, by our tests."], "values": {"electron_frohlich_coupling": 0.697, "electron_polaron_binding_meV": 76, "electron_polaron_mass_m_e": 0.37, "hole_frohlich_coupling": null, "hole_polaron_binding_meV": null, "hole_polaron_mass_m_e": null, "mean_longitudinal_polar_phonon_meV": 108}, "structure": {"cell": {"a": 10.037, "b": 6.321, "c": 7.426, "beta": 132.42}, "sites": [["Sc", "2a", 0, 0, 0], ["Al", "2a", 0.0914, 0, 0.6677], ["Al", "2a", 0.5068, 0, 0.0055], ["Al", "2a", 0.5827, 0, 0.6645], ["Al", "4b", 0.2544, 0.253, 0.5017], ["Al", "4b", 0.3413, 0.2476, 0.1728], ["N", "2a", 0.2063, 0, 1.0004], ["N", "2a", 0.2828, 0, 0.6683], ["N", "2a", 0.7004, 0, 0.0034], ["N", "2a", 0.762, 0, 0.6476], ["N", "4b", 0.0329, 0.2643, 0.1804], ["N", "4b", 0.4455, 0.2523, 0.5033]], "relaxed_in": "r²SCAN", "starting_structure": "an ordered model of a disordered alloy, made by putting other elements into a structure from the Materials Project or the Crystallography Open Database and relaxing it with the learned potential PET-OMat"}, "ground_state": {"method": "r²SCAN", "program": "dft", "energy_above_hull_meV_per_atom": 84, "magnetic_order": "none"}, "notes_on_the_results": {"notes": ["ε∞ is 4.52 and ε₀ is 8.94, and 1/ε∞ − 1/ε₀, as a mean over directions, is 0.109. The longitudinal polar modes that screen most lie at about 109 meV.", "Electrons: the conductivity mass is 0.33, and α uses ⟨√m⟩² = 0.32. Summed over the polar modes, α is 0.70, and with a mean phonon of 108 meV the length √(ħ/2mω) is 10.5 Å. The polaron is bound by 75.8 meV, and its mass is 0.37.", "Holes: the conductivity mass is 2.9, and α uses ⟨√m⟩² = 3.2. Summed over the polar modes, α is 2.17, and with a mean phonon of 108 meV the length √(ħ/2mω) is 3.3 Å. The polaron is bound by 243 meV, and its mass is 5.9. With the band's anisotropy, the coupling adds to the polaron's mass, to first order, as α = 3.56 would in a round band. By direction and band, the masses run from about 0.49 to 12 or more, so one mass stands for them only roughly. So heavy a carrier, with so short a length, may really be a small polaron, which this model doesn't describe. Many carriers would lie further from the edge than the band was followed, so the conductivity mass and the polaron's mass are rough. The band is no ellipsoid, and by a rough estimate its warping could change the polaron's mass by over a fifth. None of these numbers for the holes counts as a value, since in r²SCAN another valley, or a flat stretch of the band, lies within 0.05 eV of their edge, and the model leaves that out.", "Each band within 0.12 eV of an edge is calculated out to 0.4 Å⁻¹ from it, and interpolated smoothly between the calculated directions. The conductivity mass is from the carriers' mean squared speed in those bands, by Boltzmann's weights. Their kT is set to two fifths of the phonons' energy, so that a parabolic band's current would be carried at that energy.", "For the coupling and the range of masses, a band is taken as a parabola in each direction, which understates α and the polaron's mass where it flattens further out. Where it doesn't reach the phonons' energy, the parabola is fitted where it comes nearest to that, and is rough. In the coupling, a split-off band counts by its Boltzmann factor at 300 K, or is left out if it's over 0.04 eV away and flat in some direction. A polaron's mass is the conductivity mass times the factor that Feynman's whole solution gives for the ellipsoid that best fits its band."]}, "run_times": {"this_property": ["r²SCAN DFPT Γ-point phonons, permittivity and Born charges with their ground state (16 atoms, 63 k-points, 63-point k-mesh for the density and further k-points of its own for the field's response): 95 s on 16 vCPUs (Intel Xeon).", "r²SCAN single point with band energies, 2 runs (16 atoms, 63 k-points): 9 s (bands at 105 k-points) and 12 s (bands at 197 k-points) on 16 vCPUs (AMD EPYC).", "r²SCAN single point with band energies, 4 runs (16 atoms, 63 k-points): from 8 s (bands at 1 k-point) to 14 s (bands at 52 k-points) on 4 vCPUs (AMD EPYC), summing to 47 s.", "Together these used 34 vCPU-minutes."]}}